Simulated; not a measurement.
{"formula": "Sr3Sn2As4", "space_group": "P2_1/c", "property": "orbital make-up of the electronic states", "method": {"name": "r²SCAN+rVV10, with Löwdin's projections of the states", "program": "our DFT code", "known_error": "In our tests on 61 crystals, our DFT code and VASP agreed within 0.05 eV on a centre and 1 point on a share nine times in ten, but another choice of orbitals often changes a share by 10 to 60% of itself, and typically moves a centre by 0.1 eV, or by 0.3 for an early metal's d and 0.7 for a metal's p."}, "notes": ["Our DFT code projects the states on free atoms' orbitals, made orthogonal by Löwdin's method, and our own script averages over energy, so counts and shares are approximate.", "A shell's centre is the mean energy of the middle 80% of its filled states, over all its element's atoms, and its marks are the means around their 10% and 90% points. Its count includes its share of the bonds, so a formally empty shell has one too.", "Energies are from the valence-band top, and states are counted down to −17 eV. A shell may have gaps between its marks, so its centre is a mean and needn't be a level. Weight in a distant band can pull a mark far out, and the centre too.", "The shares of the highest filled and the lowest empty state are means over any states that are degenerate with them. Those within 0.3 eV can differ, since a flatter band nearby can outweigh that state.", "The rest of the states lies in shells that aren't named, such as most elements' outer s, or in no orbital, as between the atoms. Most metals' empty p shells aren't projected on, so their neighbours' counts and shares take in part of that weight.", "The empty d shell of Sr is projected on for the shares, and not for the counts.", "The d shell of Sr is wide enough to take in part of the neighbours' states, so its weight in the filled states can be too high.", "These states are calculated without spin–orbit coupling, which would split Sn 5p."], "caution": "The crystal's structure or ground state is in some doubt; see the notes after the results.", "structure": {"cell": {"a": 7.716, "b": 19.201, "c": 7.724, "beta": 111.97}, "sites": [["Sr", "4e", 0.2119, 0.1824, 0.009], ["Sr", "4e", 0.2592, 0.0607, 0.511], ["Sr", "4e", 0.263, 0.5615, 0.5058], ["Sn", "4e", 0.2069, 0.6223, 0.0288], ["Sn", "4e", 0.3206, 0.7436, 0.9102], ["As", "4e", 0.0045, 0.0544, 0.7588], ["As", "4e", 0.0227, 0.6826, 0.2224], ["As", "4e", 0.4745, 0.1949, 0.7721], ["As", "4e", 0.4913, 0.0634, 0.2464]], "relaxed_in": "r²SCAN+rVV10", "starting_structure": "a calculated one from the Materials Project"}, "values": {"filled_shells": {"Sn 5s": {"electrons_per_atom": 1.3, "centre_eV": -7.85, "lower_mark_eV": -11.6, "upper_mark_eV": -4.6}, "Sn 5p": {"electrons_per_atom": 2.4, "centre_eV": null, "lower_mark_eV": null, "upper_mark_eV": -1.4}, "As 4s": {"electrons_per_atom": 1.7, "centre_eV": -10.05, "lower_mark_eV": -11.4, "upper_mark_eV": -6.0}, "As 4p": {"electrons_per_atom": 4.3, "centre_eV": -1.8, "lower_mark_eV": -4.2, "upper_mark_eV": -0.6}}, "shares_within_0.3_eV_of_the_valence_band_top_percent": {"As 4p": 76, "Sr 4d": 10, "Sn 5p": 7, "Sn 5s": 3, "the rest": 3}, "shares_within_0.3_eV_of_the_conduction_band_bottom_percent": {"Sr 4d": 41, "As 4p": 25, "Sn 5s": 13, "Sn 5p": 12, "As 4s": 3, "the rest": 6}, "shares_of_the_highest_filled_state_percent": {"As 4p": 79, "Sr 4d": 9, "Sn 5p": 7, "Sn 5s": 3, "the rest": 2}, "shares_of_the_lowest_empty_state_percent": {"Sr 4d": 50, "As 4p": 24, "Sn 5s": 11, "Sn 5p": 10, "As 4s": 1, "the rest": 4}}, "ground_state": {"method": "r²SCAN+rVV10", "program": "our DFT code", "energy_above_hull_meV_per_atom": 0, "magnetic_order": "none"}, "notes_on_the_results": {"notes": ["Part of Sn 5p lies far down, among the s bands, which pull its lower mark down to −10.4 eV, and can pull its centre too, which comes out at −4.03 eV, so neither is given as a value.", "The remaining notes are on the crystal's structure and ground state.", "Learned potentials relaxed some other structures of this formula and put them higher, and DFT didn't calculate them, so one may still be lower.", "At its size, the gap in r²SCAN+rVV10 is typically 20 to 40% too narrow, by our tests, and can be under half the real one."]}, "run_times": {"this_property": ["Our DFT code, r²SCAN+rVV10 single point with density of states, 2 runs (36 atoms, 48 k-points, 192-point k-mesh for the density of states): 5.2 to 7.7 min each on 16 vCPUs (AMD EPYC).", "Of these, the runs added for the analysis of the shells (methods run: r²SCAN+rVV10) used 2.0 vCPU-hours.", "Of these, the runs added for the analysis of the band edges (methods run: r²SCAN+rVV10) used 83 vCPU-minutes.", "A calculation may also rest on runs that weren't added for it."]}}